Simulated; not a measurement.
{"formula": "CaAu8Al4", "space_group": "I4/mmm", "property": "Bader charges", "method": {"name": "r²SCAN, with Bader's analysis of the density", "program": "our DFT code", "known_error": "In our tests on over 100 crystals, our DFT code's and VASP's mean charges of an element differed by 0.01 e in the median, and by about 0.3 e at most, in perchlorates, where our DFT code's match a calculation with all the electrons."}, "notes": ["Sites are numbered by element in the order of the structure's list, and are given only where an element's atoms differ by 0.05 e or more.", "A Bader charge is not an oxidation state: in a salt it's usually smaller, and in an alloy it also counts how the atoms share the space.", "Our own script averages the atoms' charges, and gives any maximum of the density on a bond between two like atoms of a non-metal or metalloid to those atoms.", "Electrons between the atoms, as in an electride, count as an atom's unless the density has a maximum there.", "The values leave out spin–orbit coupling."], "structure": {"cell": {"a": 9.081, "c": 5.579}, "sites": [["Ca", "2a", 0, 0, 0], ["Au", "8i", 0.3239, 0, 0], ["Au", "8j", 0.2777, 0.5, 0], ["Al", "8f", 0.25, 0.25, 0.25]], "relaxed_in": "r²SCAN", "starting_structure": "a calculated one from the Open Quantum Materials Database"}, "values": {"mean_charges_e": {"Ca": 1.47, "Au": -1.11, "Al": 1.86}, "charges_of_unlike_sites_e": {"Au1": -1.07, "Au2": -1.16}, "mean_basin_volumes_Å3": {"Ca": 12.8, "Au": 23.8, "Al": 6.8}}, "ground_state": {"method": "r²SCAN", "program": "our DFT code", "energy_above_hull_meV_per_atom": 15, "magnetic_order": "none"}, "run_times": {"this_property": ["Our DFT code, r²SCAN single point with Bader charges (13 atoms, 384 k-points): 39 s on 4 vCPUs (AMD EPYC)."]}}